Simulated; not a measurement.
{"formula": "YScNi2B2C2", "space_group": "P4mm", "property": "Bader charges", "method": {"name": "r²SCAN, with Bader's analysis of the density", "program": "our DFT code", "known_error": "In our tests on over 100 crystals, our DFT code's and VASP's mean charges of an element differed by 0.01 e in the median, and by about 0.3 e at most, in perchlorates, where our DFT code's match a calculation with all the electrons."}, "notes": ["Sites are numbered by element in the order of the structure's list, and are given only where an element's atoms differ by 0.05 e or more.", "A Bader charge is not an oxidation state: in a salt it's usually smaller, and in an alloy it also counts how the atoms share the space.", "Our own script averages the atoms' charges, and gives any maximum of the density on a bond between two like atoms of a non-metal or metalloid to those atoms.", "Electrons between the atoms, as in an electride, count as an atom's unless the density has a maximum there."], "structure": {"cell": {"a": 3.484, "c": 7.492}, "sites": [["Y", "1a", 0, 0, 0], ["Sc", "1b", 0.5, 0.5, 0.317], ["Ni", "2c", 0.5, 0, 0.6598], ["B", "1a", 0, 0, 0.515], ["B", "1b", 0.5, 0.5, 0.8139], ["C", "1a", 0, 0, 0.3174], ["C", "1b", 0.5, 0.5, 0.0139]], "relaxed_in": "r²SCAN", "starting_structure": "a calculated one from the Open Quantum Materials Database"}, "values": {"mean_charges_e": {"Y": 1.87, "Sc": 1.79, "Ni": -0.13, "B": 0.53, "C": -2.23}, "charges_of_unlike_sites_e": {"B1": 0.56, "B2": 0.51}, "mean_basin_volumes_Å3": {"Y": 12.6, "Sc": 10.0, "Ni": 11.8, "B": 6.4, "C": 15.9}}, "ground_state": {"method": "r²SCAN", "program": "our DFT code", "energy_above_hull_meV_per_atom": 26, "magnetic_order": "none"}, "run_times": {"this_property": ["Our DFT code, r²SCAN single point with Bader charges (8 atoms, 968 k-points): 31 s on 4 vCPUs (AMD EPYC)."]}}